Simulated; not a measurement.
{"formula": "Sr6AsP2N", "space_group": "P2_1/c", "property": "refractive index and optical absorption", "method": {"name": "r²SCAN+rVV10 by independent particles, moved to HSE06's gap, without excitons, local fields, phonons or spin–orbit coupling", "program": "dft", "known_error": "In our tests on 54 crystals with direct gaps over 1.2 eV, it missed the refractive index measured below the gap by 3% on average, while Abbe numbers were about a quarter too high, and absorption near the edge was often only half the measured."}, "notes": ["The onsets share the error of HSE06's gap. In our tests on 150 semiconductors to which it gave 1 to 4 eV, HSE06 missed the measured gap by 0.3 eV on average, and was up to about 1 eV too narrow in ionic ones.", "The remaining notes are on the crystal's structure and ground state.", "The gap in r²SCAN+rVV10 is typically 20 to 30% too narrow, by our tests."], "caution": "Some of these results are doubtful; see the notes after them.", "structure": {"cell": {"a": 7.272, "b": 7.76, "c": 12.716, "beta": 124.73}, "sites": [["Sr", "4e", 0.138, 0.0638, 0.269], ["Sr", "4e", 0.2705, 0.6736, 0.0619], ["Sr", "4e", 0.4021, 0.2073, 0.0714], ["As", "2a", 0, 0, 0], ["P", "4e", 0.2716, 0.0737, 0.7481], ["N", "2d", 0.5, 0, 0.5]], "relaxed_in": "r²SCAN+rVV10", "starting_structure": "a calculated one from the Alexandria database"}, "values": {"refractive_index_at_long_wavelengths": 2.65, "electronic_permittivity": 7.03, "refractive_index_at_589_nm": 3.25, "refractive_index_at_589_nm_by_polarisation": {"nearly perpendicular to the bc plane": 3.07, "at 3° from c": 3.27, "along b": 3.41}, "birefringence_at_long_wavelengths": 0.066, "birefringence_at_589_nm": 0.344, "abbe_number": null, "onset_of_direct_absorption_at_1_per_μm_eV": 1.61, "onset_above_band_gap_eV": 0.18, "onset_of_direct_absorption_at_10_per_μm_eV": 2.34, "direct_absorption_at_589_nm_per_μm": 3.7, "efficiency_of_an_ideal_solar_cell_0.5_μm_thick_by_direct_absorption_percent": 26.6}, "ground_state": {"method": "r²SCAN+rVV10", "program": "dft", "energy_above_hull_meV_per_atom": 73, "magnetic_order": "none"}, "notes_on_the_results": {"notes": ["Every transition is moved up by 0.27 eV, which makes the least direct gap 1.46 eV, as in HSE06. The band gap in HSE06 is 1.43 eV, and without phonons nothing is absorbed between the two.", "The transition across r²SCAN+rVV10's least direct gap, at Γ, is weak: its Kane energy 2|p|²/m is 0.74 eV, as a mean over polarisations. The first transition at that point whose mean Kane energy is 1 eV or more lies 0.90 eV higher.", "Some polarisation reaches 1 per μm at 1.52 eV, and at 1.84 eV all of them do, a spread of 0.32 eV. The first polarisation lies at 60° from c and the last at 7° from c, 53° apart.", "Up to 8 eV, the mean ε₂, smoothed by 0.1 eV, has a peak of 9.5 at 3.4 eV.", "Light of 589 nm lies above the direct gap, so the index there is the real part of a complex one, which we haven't tested and which can change fast with the wavelength. The mean index rises by 0.3253 from 656 to 486 nm, for an Abbe number of 7.0, which doesn't count, since the crystal absorbs at or near those wavelengths.", "Sunlight (AM1.5G) offers 31.8 mA/cm² above the band gap of 1.43 eV, of which a film 500 nm thick on a mirror, with no reflection at its front, absorbs 25.7. With only the radiative loss of a perfect absorber with that gap, a film's efficiency would be 26.6%."]}, "run_times": {"this_property": ["HSE06 single point with band energies (20 atoms, 36 k-points, bands at 6 k-points): 31 s on 32 vCPUs (AMD EPYC).", "r²SCAN+rVV10 single point with independent-particle optics (20 atoms, 36 k-points, 254 bands, k·p interpolation between the k-points): 49 s on 16 vCPUs (AMD EPYC).", "r²SCAN+rVV10 single point with independent-particle optics (20 atoms, 36 k-points, 1 k-point for the optics, 92 empty bands): 25 s on 16 vCPUs (AMD EPYC).", "Together these used 36 vCPU-minutes."]}}